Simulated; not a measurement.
{"formula": "Ti4Rh3Pt2", "space_group": "C2/m", "property": "plasma frequency and Fermi velocity", "method": {"name": "r²SCAN", "program": "The DFT code and BoltzTraP2 26.3.1", "known_error": "In our tests on 28 metals, its plasma frequencies missed the measured ones by 13% in the median and were mostly too high, most of all in the magnets Fe and FeSn, at 1.7 and 2.6 times the measured."}, "notes": ["BoltzTraP2 interpolated the bands from 1139 irreducible k-points. The sums over the Fermi surface are at 300 K, without spin–orbit coupling. The plasma frequency is Drude's, unscreened. All electrons are taken to have one mean free path λ, which isn't calculated. Correlations that make electrons heavier are left out."], "structure": {"cell": {"a": 8.345, "b": 4.033, "c": 8.207, "beta": 100.9}, "sites": [["Ti", "4i", 0.0293, 0, 0.3458], ["Ti", "4i", 0.3448, 0, 0.1207], ["Rh", "2a", 0, 0, 0], ["Rh", "4i", 0.3406, 0, 0.4221], ["Pt", "4i", 0.3253, 0, 0.791]], "relaxed_in": "r²SCAN", "starting_structure": "a calculated one from the Alexandria database"}, "values": {"plasma_frequency_eV": 2.89, "rms_fermi_velocity_1e5_m_per_s": 2.93, "resistivity_times_mean_free_path_1e-16_ohm_m2": 19.4, "lowest_plasma_frequency_eV": 2.17, "highest_plasma_frequency_eV": 3.66, "resistivity_times_mean_free_path_along_best_axis_1e-16_ohm_m2": 12.6, "resistivity_times_mean_free_path_along_worst_axis_1e-16_ohm_m2": 33.1}, "ground_state": {"method": "r²SCAN", "program": "dft", "energy_above_hull_meV_per_atom": 85, "magnetic_order": "none"}, "notes_on_the_results": {"notes": ["The plasma frequency is 3.66 eV at 11° from [10−1], 2.62 along b and 2.17 at 12° from [101], with a root mean square of 2.89. On their own k-mesh, these sums have 0.56 states per eV and atom at the Fermi level.", "The resistivity times λ is 12.6 × 10⁻¹⁶ Ω m² at 11° from [10−1], 22.1 along b and 33.1 at 12° from [101], with a harmonic mean of 19.4."]}, "run_times": {"this_property": ["r²SCAN single point with band energies, 5 runs (9 atoms, 300 k-points): from 7 s (bands at 164 k-points) to 22 s (bands at 1,139 k-points) on 16 vCPUs (AMD EPYC), summing to 77 s.", "BoltzTraP2, band interpolation and Boltzmann transport, 3 runs (9 atoms): from 4 s (8 bands, 164 irreducible k-points) to 11 s (7 bands, 1,139 irreducible k-points) on 4 vCPUs (Intel Xeon), summing to 19 s.", "Together these used 22 vCPU-minutes."]}}